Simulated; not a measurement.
{"formula": "LaYCo2Ge2C", "space_group": "Cm", "property": "band gap", "method": {"name": "HSE06, without phonons or spin–orbit coupling", "program": "dft", "known_error": "In our tests HSE06 closed several narrow gaps, of up to 0.3 eV, and an optical one of 0.75 eV. A zero can also be false where the real crystal has a lower symmetry."}, "notes": ["The remaining notes are on the crystal's structure and ground state.", "r²SCAN puts the magnetic metals Cr, Fe and Co too low in energy beside many of their compounds, so one that has been made can seem unstable, most of all where that element is among its competing phases.", "r²SCAN can give a metal moments that are too large, or that the real one lacks, and can choose the wrong order."], "values": {"band_gap_eV": 0.0, "sizes_of_the_largest_moments_within_atomic_spheres_μB": {"Co": 1.56}}, "structure": {"cell": {"a": 10.994, "b": 4.021, "c": 7.031, "beta": 129.07}, "sites": [["La", "2a", 0, 0, 0], ["Y", "2a", 0.1159, 0, 0.5907], ["Co", "2a", 0.3739, 0, 0.2235], ["Co", "2a", 0.7489, 0, 0.3805], ["Ge", "2a", 0.3888, 0, 0.5754], ["Ge", "2a", 0.7295, 0, 0.0178], ["C", "2a", 0.5654, 0, 0.3165]], "relaxed_in": "r²SCAN", "starting_structure": "a calculated one from the Open Quantum Materials Database"}, "ground_state": {"method": "r²SCAN", "program": "dft", "energy_above_hull_meV_per_atom": 23, "band_gap_eV": 0.0, "magnetic_order": "antiferromagnetic"}, "run_times": {"this_property": ["HSE06 single point with band energies (14 atoms, 100 k-points, bands at 15 k-points, spin-polarised): 2.5 min on 32 vCPUs (AMD EPYC).", "HSE06 single point (14 atoms, 100 k-points, spin-polarised): 96 s on 32 vCPUs (AMD EPYC).", "Together these used 2.2 vCPU-hours."]}}